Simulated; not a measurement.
{"formula": "Cd3TeS2", "space_group": "Fdd2", "property": "spin–orbit splittings at the band edges", "method": {"name": "r²SCAN with spin–orbit coupling", "program": "dft", "known_error": "In our tests on 11 semiconductors with no atom heavier than tellurium, r²SCAN's split-off energies were typically 5% under the measured ones (in Carrier and Wei, arXiv:cond-mat/0403409), while its gaps are usually too narrow, and its spin splittings have had only one test against measurement (Sakano et al., arXiv:1205.3005)."}, "notes": ["The bands, and so the gap, were made self-consistent with spin–orbit coupling, with no atom moved.", "The remaining notes are on the crystal's structure and ground state.", "Without spin–orbit coupling, a narrow gap in r²SCAN+rVV10 of a compound of Sb, Te, Hg or Tl can be too wide as well as too narrow."], "caution": "Some of these results are doubtful; see the notes after them.", "values": {"r²SCAN_gap_without_the_coupling_eV": 1.23, "r²SCAN_gap_with_the_coupling_eV": 1.13, "valence_top_at": "Γ", "conduction_bottom_at": "Γ", "valence_spin_splitting_meV": 0, "valence_spin_splitting_coefficient_α_eV_Å": 0.09, "conduction_spin_splitting_meV": 0, "conduction_spin_splitting_coefficient_α_eV_Å": "under 0.05"}, "structure": {"cell": {"a": 8.579, "b": 25.74, "c": 12.114}, "sites": [["Cd", "16b", 0.0005, 0.2406, 0], ["Cd", "16b", 0.0184, 0.4186, 0.5164], ["Cd", "16b", 0.0182, 0.0783, 0.511], ["Te", "16b", 0.0017, 0.3295, 0.1331], ["S", "8a", 0, 0, 0.1355], ["S", "8a", 0, 0, 0.6361], ["S", "16b", 0.0006, 0.164, 0.1334]], "relaxed_in": "r²SCAN+rVV10", "starting_structure": "a calculated one from the Alexandria database"}, "ground_state": {"method": "r²SCAN+rVV10", "program": "dft", "energy_above_hull_meV_per_atom": 23, "magnetic_order": "none"}, "notes_on_the_results": {"notes": ["Without the coupling, the valence edge at Γ has three levels within 144 meV. With it, the second pair of levels there lies 71 meV lower than the first, and the third 241 meV lower. The closest fit to one threefold level has a split-off energy of 177 meV. That doesn't count as a value, since without the coupling another level lies only 73 meV beyond them, and may be among those pairs.", "Without the coupling, the conduction edge isn't a threefold level that lies clear of the other bands, so it gets no split-off energy.", "Spins at the valence edge: the band's two branches lie within 1 meV of each other. Near Γ they part by 2αk, with a linear coefficient α of 0.09 eV Å along [1 0 0] and next to nothing across it. The spins keep mostly to one axis, along [0 1 0]. Their component along it makes up 100% of their squared length, with each direction of k weighted by its splitting squared. Rashba's pattern makes up 52% of the spins' squared length, with the same weights.", "Spins at the conduction edge: the band's two branches lie within 1 meV of each other. Near Γ they have no splitting that is linear in k, or one with a coefficient under 0.05 eV Å."]}, "run_times": {"this_property": ["r²SCAN single point (24 atoms, 15 k-points): 34 s on 4 vCPUs (AMD EPYC).", "r²SCAN single point (24 atoms, 75 k-points): 25 s on 16 vCPUs (AMD EPYC).", "r²SCAN single point with band energies (24 atoms, 15 k-points, bands at 33 k-points): 31 s on 16 vCPUs (AMD EPYC).", "r²SCAN single point with band energies (24 atoms, 15 k-points, bands at 4 k-points): 37 s on 4 vCPUs (AMD EPYC).", "r²SCAN+SOC single point with band energies (24 atoms, 15 k-points, with a search for the band edges over many further k-points): 3.2 min on 16 vCPUs (AMD EPYC).", "Together these used 71 vCPU-minutes."]}}